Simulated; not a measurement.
{"formula": "Zr4GeTe4", "space_group": "C2/m", "property": "orbital make-up of the electronic states", "method": {"name": "r²SCAN+rVV10, with Löwdin's projections of the states", "program": "our DFT code", "known_error": "In our tests on 61 crystals, our DFT code and VASP agreed within 0.05 eV on a centre and 1 point on a share nine times in ten, but another choice of orbitals often changes a share by 10 to 60% of itself, and typically moves a centre by 0.1 eV, or by 0.3 for an early metal's d and 0.7 for a metal's p."}, "notes": ["Our DFT code projects the states on free atoms' orbitals, made orthogonal by Löwdin's method, and our own script averages over energy, so counts and shares are approximate.", "A shell's centre is the mean energy of the middle 80% of its filled states, over all its element's atoms, and its marks are the means around their 10% and 90% points. Its count includes its share of the bonds, so a formally empty shell has one too.", "Energies are from the Fermi level, and states are counted down to −17 eV. A shell may have gaps between its marks, so its centre is a mean and needn't be a level. Weight in a distant band can pull a mark far out, and the centre too.", "Densities of states are of both spins, and are converged to about 5%, except beside narrow peaks and in dips. Those at the Fermi level are averaged over about 0.1 eV, so beside a steep edge they take in its tail.", "The rest of the states lies in shells that aren't named, such as most elements' outer s, or in no orbital, as between the atoms. Most metals' empty p shells aren't projected on, so their neighbours' counts and shares take in part of that weight.", "These states are calculated without spin–orbit coupling, which would split Te 5p."], "structure": {"cell": {"a": 13.57, "b": 4.008, "c": 9.965, "beta": 120.26}, "sites": [["Zr", "4i", 0.1811, 0, 0.2738], ["Zr", "4i", 0.4171, 0, 0.0862], ["Ge", "2a", 0, 0, 0], ["Te", "4i", 0.1928, 0, 0.7986], ["Te", "4i", 0.3981, 0, 0.5902]], "relaxed_in": "r²SCAN+rVV10", "starting_structure": "a calculated one from the Alexandria database"}, "values": {"filled_shells": {"Zr 4d": {"electrons_per_atom": 3.1, "centre_eV": -2.76, "lower_mark_eV": null, "upper_mark_eV": -0.4}, "Ge 4s": {"electrons_per_atom": 1.3, "centre_eV": -9.29, "lower_mark_eV": -9.5, "upper_mark_eV": -8.0}, "Ge 4p": {"electrons_per_atom": 3.1, "centre_eV": -3.05, "lower_mark_eV": -4.9, "upper_mark_eV": -2.1}, "Te 5s": {"electrons_per_atom": 1.7, "centre_eV": -11.96, "lower_mark_eV": -12.6, "upper_mark_eV": -10.2}, "Te 5p": {"electrons_per_atom": 4.4, "centre_eV": -3.59, "lower_mark_eV": -5.2, "upper_mark_eV": -1.9}}, "states_at_the_fermi_level_per_eV_per_atom": 0.41, "mean_states_per_eV_per_atom_in_ranges_from_the_fermi_level": {"−1.5 to 0 eV": 0.32, "−0.3 to 0 eV": 0.35, "0 to 0.3 eV": 0.43, "0 to 1.5 eV": 0.73}, "shares_at_the_fermi_level_percent": {"Zr 4d": 83, "Te 5p": 11, "Ge 4p": 1, "the rest": 4}, "states_at_the_fermi_level_per_eV_per_atom_of_its_element": {"Zr 4d": 0.76, "Ge 4s": 0.005, "Ge 4p": 0.035, "Te 5s": 0.004, "Te 5p": 0.098}}, "ground_state": {"method": "r²SCAN+rVV10", "program": "our DFT code", "energy_above_hull_meV_per_atom": 18, "magnetic_order": "none"}, "notes_on_the_results": {"notes": ["Part of Zr 4d lies far down, among the s bands, which pull its lower mark down to −7.1 eV, so that isn't given as a value.", "Within 1.5 eV of the Fermi level the density of states, per eV and atom and averaged over about 0.1 eV, is highest (1.64) at the upper end of that range. Within 1.5 eV of the Fermi level it is lowest (0.18) at −1.45 eV."]}, "run_times": {"this_property": ["Our DFT code, r²SCAN+rVV10 single point with density of states (9 atoms, 10×10×10 k-mesh, 18×18×18 k-mesh for the density of states): 2.2 min on 16 vCPUs (AMD EPYC)."]}}